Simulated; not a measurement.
{"formula": "Ti4Au2CN", "space_group": "P-3m1", "property": "orbital make-up of the electronic states", "method": {"name": "r²SCAN, with Löwdin's projections of the states", "program": "our DFT code", "known_error": "In our tests on 61 crystals, our DFT code and VASP agreed within 0.05 eV on a centre and 1 point on a share nine times in ten, but another choice of orbitals often changes a share by 10 to 60% of itself, and typically moves a centre by 0.1 eV, or by 0.3 for an early metal's d and 0.7 for a metal's p."}, "notes": ["Our DFT code projects the states on free atoms' orbitals, made orthogonal by Löwdin's method, and our own script averages over energy, so counts and shares are approximate.", "A shell's centre is the mean energy of the middle 80% of its filled states, over all its element's atoms, and its marks are the means around their 10% and 90% points. Its count includes its share of the bonds, so a formally empty shell has one too.", "What a shell has below the lowest energy that is counted, as in the 2s bands of N, O and F, is left out, so its count can be short.", "Energies are from the Fermi level, and states are counted down to −12 eV. A shell may have gaps between its marks, so its centre is a mean and needn't be a level. Weight in a distant band can pull a mark far out, and the centre too.", "Densities of states are of both spins, and are converged to about 5%, except beside narrow peaks and in dips. Those at the Fermi level are averaged over about 0.1 eV, so beside a steep edge they take in its tail.", "The rest of the states lies in shells that aren't named, such as most elements' outer s, or in no orbital, as between the atoms. Most metals' empty p shells aren't projected on, so their neighbours' counts and shares take in part of that weight.", "These states are calculated without spin–orbit coupling, which would split Au 5d."], "structure": {"cell": {"a": 3.041, "c": 13.565}, "sites": [["Ti", "2d", "1/3", "2/3", 0.0863], ["Ti", "2d", "1/3", "2/3", 0.4169], ["Au", "2d", "1/3", "2/3", 0.7478], ["C", "1a", 0, 0, 0], ["N", "1b", 0, 0, 0.5]], "relaxed_in": "r²SCAN", "starting_structure": "a calculated one from the Open Quantum Materials Database"}, "values": {"filled_shells": {"Ti 3d": {"electrons_per_atom": 2.8, "centre_eV": -2.42, "lower_mark_eV": -6.1, "upper_mark_eV": -0.3}, "Au 5d": {"electrons_per_atom": 9.6, "centre_eV": -4.78, "lower_mark_eV": -6.0, "upper_mark_eV": -3.2}, "C 2p": {"electrons_per_atom": 3.4, "centre_eV": -3.48, "lower_mark_eV": -5.1, "upper_mark_eV": -2.4}, "N 2p": {"electrons_per_atom": 4.1, "centre_eV": -5.49, "lower_mark_eV": -6.7, "upper_mark_eV": -4.5}}, "states_at_the_fermi_level_per_eV_per_atom": 0.51, "mean_states_per_eV_per_atom_in_ranges_from_the_fermi_level": {"−1.5 to 0 eV": 0.65, "−0.3 to 0 eV": 0.73, "0 to 0.3 eV": 0.39, "0 to 1.5 eV": 0.56}, "shares_at_the_fermi_level_percent": {"Ti 3d": 81, "Au 5d": 4, "C 2p": 2, "N 2p": 1, "the rest": 12}, "states_at_the_fermi_level_per_eV_per_atom_of_its_element": {"Ti 3d": 0.82, "Au 5d": 0.089, "C 2p": 0.077, "N 2p": 0.048}}, "ground_state": {"method": "r²SCAN", "program": "our DFT code", "energy_above_hull_meV_per_atom": 55, "magnetic_order": "none"}, "notes_on_the_results": {"notes": ["Within 1.5 eV of the Fermi level the density of states, per eV and atom and averaged over about 0.1 eV, is highest (0.97) at −0.30 eV. It stays above half of that from −1.23 to +0.08 eV. Within 1.5 eV of the Fermi level it is lowest (0.32) at the lower end of that range."]}, "run_times": {"this_property": ["Our DFT code, r²SCAN single point with density of states (8 atoms, 507 k-points, 3,125-point k-mesh for the density of states): 13 s on 16 vCPUs (AMD EPYC)."]}}